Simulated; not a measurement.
{"formula": "YMg3Ag2", "space_group": "P6_3/mmc", "property": "electric field gradients and quadrupole couplings", "method": {"name": "r²SCAN", "program": "dft", "known_error": "In our tests on 74 crystals, 83 quadrupole couplings of various elements lay typically 10% from the measured ones, and within 25% four times in five, though small ones can be far off."}, "notes": ["The gradients are for atoms at rest. Vzz is the tensor's principal value of largest size. A coupling is the size of eQVzz/h, for the isotope's tabulated quadrupole moment Q (Stone, IAEA, INDC(NDS)-0833, 2021). A site's number counts its element's sites in the structure's order."], "caution": "Some of these results are doubtful; see the notes after them.", "structure": {"cell": {"a": 4.762, "c": 13.153}, "sites": [["Y", "2b", 0, 0, 0.25], ["Mg", "2a", 0, 0, 0], ["Mg", "4f", "1/3", "2/3", 0.0902], ["Ag", "4f", "1/3", "2/3", 0.6318]], "relaxed_in": "r²SCAN", "starting_structure": "a calculated one from the Alexandria database"}, "values": {"sites": {"Y": {"Vzz_1e21_V_per_m2": -3.27, "asymmetry": 0.0}, "Mg1": {"Vzz_1e21_V_per_m2": -0.88, "asymmetry": 0.0, "Vzz_axis": "along c (towards a neighbouring Y)", "isotope": "25Mg", "quadrupole_coupling_size_MHz": 4.21, "highest_NQR_line_MHz": 1.26}, "Mg2": {"Vzz_1e21_V_per_m2": 1.19, "asymmetry": 0.0, "Vzz_axis": "along c (towards a neighbouring Ag)", "isotope": "25Mg", "quadrupole_coupling_size_MHz": 5.7, "highest_NQR_line_MHz": 1.71}, "Ag": {"Vzz_1e21_V_per_m2": 1.1, "asymmetry": 0.0}}}, "ground_state": {"method": "r²SCAN", "program": "dft", "energy_above_hull_meV_per_atom": 22, "magnetic_order": "none"}, "notes_on_the_results": {"notes": ["At Y and Ag, a coarser mesh of k-points may change the gradient by up to a quarter, or by 0.04 × 10²¹ V/m² where it is small."]}, "run_times": {"this_property": ["r²SCAN single point with electric field gradients (12 atoms, 980 k-points): 8 s on 16 vCPUs (AMD EPYC).", "r²SCAN single point with electric field gradients (12 atoms, 484 k-points): 21 s on 4 vCPUs (Intel Xeon).", "Together these used 3.5 vCPU-minutes."]}}